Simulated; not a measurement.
{"formula": "ZnRe2O8·4H2O", "space_group": "P-1", "property": "relaxed structure and formation energy", "method": {"name": "r²SCAN+rVV10", "program": "dft", "known_error": "On molecular and organic crystals with hydrogen in our tests, none with a Hubbard U, it put 14 formation energies 0.1 eV per atom below their measured enthalpies, and made volumes 5% too small, on average. Its competing phases and elements may have used any of our builds. Put on one zero, their energies agreed within 0.13 meV per atom in nine of ten, but about one magnetic run in fifty ended in another state."}, "notes": ["A learned potential took the relaxation's first steps, and DFT finished it. No distortion of lower symmetry was looked for, except any that an order of spins or orbitals brings, so the crystal may be unstable against one.", "The values with spin–orbit coupling rest on a further run, with no atom moved. All the others leave it out.", "The hull is built from a list of measured and predicted phases of these elements, in the same method. Most of those were relaxed by a learned potential and then loosely by DFT, which in a few left the potential's cell as it was.", "In our tests the cohesive energies of 22 transition metals missed by 0.4 eV per atom on average, and a compound carries its elements' errors in proportion.", "The formation energy leaves out zero-point energy, which matters with so much hydrogen.", "The cohesive energy is relative to free atoms, and not to free molecules.", "A label such as O1 counts that element's sites, in the structure's order.", "The formation energy is relative to hcp Zn, hcp Re, O₂ molecules and H₂ molecules.", "Our list of phases has no other structure of this formula, so none was compared.", "In a crystal of molecules, the gap in r²SCAN+rVV10 was typically 35 to 45% narrower than by G₀W₀ in our tests."], "structure": {"cell": {"a": 6.815, "b": 6.341, "c": 6.921, "alpha": 65.8, "beta": 70.1, "gamma": 72.33}, "sites": [["Zn", "1a", 0, 0, 0], ["Re", "2i", 0.4296, 0.672, 0.7091], ["O", "2i", 0.0202, 0.3358, 0.7807], ["O", "2i", 0.1268, 0.0814, 0.1846], ["O", "2i", 0.3044, 0.8993, 0.813], ["O", "2i", 0.3, 0.3236, 0.3861], ["O", "2i", 0.3296, 0.718, 0.4946], ["O", "2i", 0.3841, 0.4077, 0.9119], ["H", "2i", 0.1015, 0.5434, 0.2613], ["H", "2i", 0.1268, 0.3329, 0.6446], ["H", "2i", 0.1992, 0.9561, 0.2916], ["H", "2i", 0.2222, 0.1926, 0.0933]], "relaxed_in": "r²SCAN+rVV10", "before_relaxation": {"source": "a guess, made by putting other elements into another crystal's structure, and relaxing or resizing it with learned potentials", "space_group": "P-1", "cell": {"a": 6.805, "b": 6.88, "c": 7.257, "alpha": 63.46, "beta": 68.22, "gamma": 70.73}, "sites": [["Zn", "1a", 0, 0, 0], ["Re", "2i", 0.4167, 0.679, 0.71], ["O", "2i", 0.0187, 0.3126, 0.7737], ["O", "2i", 0.1442, 0.0744, 0.1596], ["O", "2i", 0.3017, 0.8897, 0.8113], ["O", "2i", 0.3047, 0.3436, 0.3771], ["O", "2i", 0.3213, 0.7395, 0.4977], ["O", "2i", 0.3541, 0.4331, 0.9086], ["H", "2i", 0.1067, 0.5718, 0.2594], ["H", "2i", 0.1244, 0.3197, 0.6372], ["H", "2i", 0.2147, 0.9621, 0.2687], ["H", "2i", 0.2262, 0.1926, 0.0759]]}}, "values": {"formation_energy_eV_per_atom": -1.403, "energy_above_hull_meV_per_atom": 0, "cohesive_energy_eV_per_atom": 4.47, "band_gap_eV": 4.13, "gap_is_direct": true, "least_direct_gap_eV": 4.13, "density_g_per_cm3": 4.21, "volume_Å3_per_atom": 10.95, "magnetic_order": "none", "formation_energy_with_spin_orbit_eV_per_atom": -1.397, "band_gap_with_spin_orbit_eV": 4.1, "least_direct_gap_with_spin_orbit_eV": 4.1, "dimensions_of_bonding": 0, "is_polar": false, "nearest_neighbours_Å": {"O–H": 0.98, "Re–O": 1.72, "Zn–O": 2.05}, "neighbours": {"Zn": "6 O (2 at 2.05, 2 at 2.06 and 2 at 2.11 Å) [ZnO₆ octahedron, angles 86 to 94°]", "Re": "4 O (2 at 1.72, 1 at 1.73 and 1 at 1.74 Å) [ReO₄ tetrahedron]", "O1 and O2": "2 H at 0.98 Å (106 to 107° apart) and 1 Zn at 2.05 to 2.06 Å", "O3": "1 Re at 1.73 Å and 1 Zn at 2.11 Å (Re–O–Zn 136°)", "O4, O5 and O6": "1 Re at 1.72 to 1.74 Å", "H1, H2, H3 and H4": "1 O at 0.98 Å, facing 1 O at 1.78 to 1.83 Å (O–H···O 170 to 179°)"}, "shortest_distances_of_other_pairs_Å": {"Zn–Re": 3.56}, "lowest_mixture_of_other_formulas": [{"formula": "H2O", "space_group": "R-3", "share_of_atoms": 0.522, "formation_energy_eV_per_atom": -1.067, "structure_is_from": "the Materials Project"}, {"formula": "ZnRe2O8", "space_group": "P-3m1", "share_of_atoms": 0.478, "formation_energy_eV_per_atom": -1.74, "structure_is_from": "the Materials Project"}], "energy_above_that_mixture_meV_per_atom": -14}, "measured": ["Measured on Zn(ReO4)2(H2O)4 (phase not stated): density 3.75 g/cm³."], "notes_on_the_results": {"notes": ["Through its 6 O, Zn shares corners with 2 Re. Through its 4 O, Re shares a corner with 1 Zn.", "The strongest bonds, judged by their lengths, form separate ZnRe₂O₁₂H₈ groups, and the shortest contact between those is O–H at 1.78 Å. Between atoms other than H it is O–O at 2.75 Å.", "No moments survive from a start with parallel spins.", "The band gap is direct, at Γ."]}, "run_times": {"relaxation_and_ground_state": ["The learned potential PET-MAD, first guess at the structure, which DFT may not use (23 atoms): 18 s on 4 vCPUs (AMD EPYC).", "r²SCAN+rVV10 single point (23 atoms, 36 k-points, spin-polarised): 8 s on 16 vCPUs (Intel Xeon).", "r²SCAN+rVV10 single point (23 atoms, 3×3×3 k-mesh): 14 s on 4 vCPUs (Intel Xeon).", "r²SCAN+rVV10 relaxation, 2 runs (23 atoms): 8 s (150 k-points, 2 steps) and 16 s (36 k-points, 9 steps) on 16 vCPUs.", "r²SCAN+rVV10 single point with band energies, 2 runs (23 atoms, 48 k-points): 3 s (bands at 7 k-points) and 13 s (bands at 154 k-points) on 16 vCPUs.", "r²SCAN+rVV10+SOC single point with band energies (23 atoms, 3×3×3 k-mesh, bands at 12 k-points): 5 s on 16 vCPUs (AMD EPYC).", "Together these used 16 vCPU-minutes."]}}